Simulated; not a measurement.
{"formula": "C16H13N3O", "space_group": "Pc", "property": "band gap", "method": {"name": "HSE06, without phonons or spin–orbit coupling, but for the values that name the coupling", "program": "dft", "known_error": ""}, "notes": ["Coordinates of k are in the reciprocal axes of the conventional cell."], "values": {"band_gap_eV": 3.41, "gap_type": "indirect", "valence_top_at": "zone-boundary point k = (0.5, 0.5, 0)", "conduction_bottom_at": "zone-boundary point k = (0.5, 0, 0)", "least_direct_gap_eV": 3.46, "least_direct_gap_at": "zone-boundary point k = (0.5, 0, 0)", "band_gap_with_spin_orbit_eV": 3.41}, "structure": {"cell": {"a": 12.252, "b": 4.574, "c": 10.827, "beta": 97.31}, "sites": [["C", "2a", 0, 0.0193, 0], ["C", "2a", 0.005, 0.4638, 0.7498], ["C", "2a", 0.0444, 0.3366, 0.3443], ["C", "2a", 0.1097, 0.0859, 0.0261], ["C", "2a", 0.1576, 0.2656, 0.3752], ["C", "2a", 0.189, 0.0578, 0.465], ["C", "2a", 0.312, 0.2547, 0.2541], ["C", "2a", 0.4647, 0.3243, 0.1304], ["C", "2a", 0.4823, 0.4603, 0.0194], ["C", "2a", 0.5365, 0.1056, 0.1806], ["C", "2a", 0.571, 0.3792, 0.9591], ["C", "2a", 0.6243, 0.0247, 0.1185], ["C", "2a", 0.6425, 0.1598, 0.0078], ["C", "2a", 0.8229, 0.4403, 0.2969], ["C", "2a", 0.8941, 0.4144, 0.7248], ["C", "2a", 0.9651, 0.1946, 0.4098], ["H", "2a", 0.0617, 0.3513, 0.6968], ["H", "2a", 0.1362, 0.2526, 0.0943], ["H", "2a", 0.2356, 0.3715, 0.8037], ["H", "2a", 0.2753, 0.0041, 0.4882], ["H", "2a", 0.3642, 0.3539, 0.6928], ["H", "2a", 0.4272, 0.3665, 0.4822], ["H", "2a", 0.5241, 0.0027, 0.2678], ["H", "2a", 0.584, 0.4907, 0.8738], ["H", "2a", 0.6792, 0.1467, 0.6574], ["H", "2a", 0.7112, 0.0913, 0.9604], ["H", "2a", 0.7348, 0.4788, 0.279], ["H", "2a", 0.861, 0.2679, 0.6507], ["H", "2a", 0.9382, 0.1314, 0.0457], ["O", "2a", 0.3166, 0.0157, 0.7562], ["N", "2a", 0.2363, 0.4066, 0.3118], ["N", "2a", 0.3777, 0.4258, 0.1923], ["N", "2a", 0.8556, 0.2526, 0.386]], "relaxed_in": "r²SCAN+rVV10", "starting_structure": "a measured one from the Crystallography Open Database"}, "ground_state": {"method": "r²SCAN+rVV10", "program": "dft", "energy_above_hull_meV_per_atom": 173, "band_gap_eV": 2.66, "magnetic_order": "none"}, "notes_on_the_results": {"notes": ["Spin–orbit coupling doesn't change the gap in r²SCAN on this structure, and so is taken not to change HSE06's.", "The remaining notes are on the crystal's structure and ground state.", "Its volume ends 7% smaller than in the measured structure from which it began. The calculation leaves out thermal and zero-point expansion."]}, "run_times": {"this_property": ["HSE06 single point with band energies (66 atoms, 18 k-points, bands at 7 k-points): 28 s on 32 vCPUs (AMD EPYC).", "r²SCAN single point, 2 runs (66 atoms): 15 s (16 k-points) and 33 s (72 k-points) on 16 vCPUs (Intel Xeon).", "r²SCAN single point with band energies, 3 runs (66 atoms, 16 k-points): from 18 s (bands at 10 k-points) to 38 s (bands at 54 k-points) on 16 vCPUs (Intel Xeon), summing to 77 s.", "r²SCAN+SOC single point with band energies (66 atoms, 16 k-points, with a search for the band edges over many further k-points): 91 s on 16 vCPUs (AMD EPYC).", "Together these used 73 vCPU-minutes.", "Of these, the runs added for a study of the band edges with spin–orbit coupling (methods run: r²SCAN, r²SCAN+SOC) used 58 vCPU-minutes.", "A calculation may also rest on runs that weren't added for it."]}}